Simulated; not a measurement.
{"formula": "SrYCuTe3", "space_group": "Cmcm", "property": "Seebeck coefficient against doping and temperature", "of": {"carriers": "holes"}, "method": {"name": "Boltzmann equation at a constant relaxation time, on r²SCAN's bands with spin–orbit coupling and without rVV10", "program": "The DFT code and BoltzTraP2 26.3.1", "known_error": "In our tests on 18 doped crystals with gaps under 1 eV in r²SCAN, it missed 76 measured coefficients by 24 μV/K in the median, and nine in ten by under 100. Our checks add no k-points between the lines that a note describes, so a value can occasionally be off by several times what they show, above all where many bands cross near an edge, as in a supercell."}, "notes": ["Each mass is that of one parabolic band with as many holes and the same conductivity or Seebeck coefficient. Those are of the holes alone, and count the undoped crystal's own among them.", "The values without an axis are for grains of all orientations side by side.", "While one sign of carrier conducts, the coefficient depends on how the relaxation time changes with energy, and not on its length. The second set of values has scattering in proportion to the density of states, which in doped crystals missed measurements by more, nearly always falling short, and sometimes had the wrong sign.", "Doping only moves the Fermi level in the static crystal's bands, which is crude at 10²¹ per cm³. Phonon drag and polarons are left out, and whether the crystal can be so doped or so heated isn't calculated.", "The remaining notes are on the crystal's structure and ground state.", "r²SCAN+rVV10 puts Cu's and Ag's filled d levels too high, so such a compound's gap is typically 0.6 to 1.1 eV too narrow, and can close.", "With spin–orbit coupling a gap in r²SCAN+rVV10 is usually too narrow, so it needn't be nearer the real one than the gap without."], "caution": "Some of these results are doubtful; see the notes after them.", "values": {"net_doping_per_cm3": [1e+18, 1e+19, 1e+20, 1e+21], "seebeck_coefficient_microvolt_per_K": {"300 K": [390, 206, 91, 25], "600 K": [514, 326, 164, 49], "900 K": [211, 384, 216, 73]}, "seebeck_coefficient_with_scattering_by_density_of_states_microvolt_per_K": {"300 K": [321, 138, 32, 7], "600 K": [422, 233, 80, 14], "900 K": [166, 289, 127, 23]}, "seebeck_coefficient_by_axis_microvolt_per_K": {"a": {"300 K": [384, 200, 85, 33], "600 K": [503, 318, 160, 62], "900 K": [101, 377, 218, 87]}, "b": {"300 K": [412, 230, 109, 24], "600 K": [538, 350, 177, 47], "900 K": [209, 398, 223, 70]}, "c": {"300 K": [390, 205, 89, 17], "600 K": [513, 323, 161, 35], "900 K": [373, 385, 209, 56]}}, "conductivity_over_relaxation_time_1e18_per_ohm_m_s": {"300 K": [0.062, 0.59, 4.7, 32], "600 K": [0.051, 0.49, 4.4, 31], "900 K": [0.098, 0.44, 4.0, 29]}, "conductivity_over_relaxation_time_by_axis_1e18_per_ohm_m_s": {"a": {"300 K": [0.084, 0.79, 5.7, 41], "600 K": [0.064, 0.62, 5.3, 40], "900 K": [0.14, 0.54, 4.9, 38]}, "b": {"300 K": [0.027, 0.27, 2.8, 20], "600 K": [0.027, 0.27, 2.7, 19], "900 K": [0.059, 0.26, 2.5, 18]}, "c": {"300 K": [0.076, 0.71, 5.5, 36], "600 K": [0.06, 0.59, 5.2, 33], "900 K": [0.096, 0.51, 4.6, 30]}}, "undoped_seebeck_coefficient_microvolt_per_K": {"300 K": 114, "600 K": 3, "900 K": -19}, "undoped_seebeck_coefficient_with_scattering_by_density_of_states_microvolt_per_K": {"300 K": 423, "600 K": 71, "900 K": -26}, "undoped_seebeck_coefficient_by_axis_microvolt_per_K": {"a": {"300 K": -92, "600 K": -142, "900 K": -142}, "b": {"300 K": -85, "600 K": -48, "900 K": -26}, "c": {"300 K": 573, "600 K": 297, "900 K": 218}}, "undoped_conductivity_over_relaxation_time_1e18_per_ohm_m_s": {"300 K": 3.4e-06, "600 K": 0.0056, "900 K": 0.089}, "undoped_conductivity_over_relaxation_time_by_axis_1e18_per_ohm_m_s": {"a": {"300 K": 5.3e-06, "600 K": 0.0087, "900 K": 0.14}, "b": {"300 K": 1.7e-06, "600 K": 0.0032, "900 K": 0.054}, "c": {"300 K": 3.1e-06, "600 K": 0.0049, "900 K": 0.073}}, "undoped_carriers_of_each_sign_per_cm3": {"300 K": 30000000000000.0, "600 K": 5.6e+16, "900 K": 9.8e+17}, "fermi_level_below_the_valence_band_top_eV": {"300 K": [-0.05, 0.02, 0.13, 0.4], "600 K": [-0.17, -0.05, 0.1, 0.39], "900 K": [-0.29, -0.14, 0.06, 0.38]}, "conductivity_mass_in_electron_masses": {"300 K": [0.45, 0.48, 0.6, 0.88], "600 K": [0.56, 0.57, 0.64, 0.92], "900 K": [0.65, 0.66, 0.7, 0.99]}, "seebeck_mass_in_electron_masses": {"300 K": [0.45, 0.47, 0.7, 0.83], "600 K": [0.61, 0.62, 0.75, 0.83], "900 K": [0.72, 0.73, 0.79, 0.83]}, "highest_power_factor_over_relaxation_time_1e10_W_per_m_K2_s": {"300 K": 4.2, "600 K": 13, "900 K": 22}, "doping_at_that_power_factor_per_cm3": {"300 K": 2e+20, "600 K": 3e+20, "900 K": 3e+20}, "seebeck_coefficient_at_that_power_factor_microvolt_per_K": {"300 K": 68, "600 K": 114, "900 K": 142}, "with_a_coefficient_of_at_least_100_microvolt_per_K": {"highest_power_factor_over_relaxation_time_1e10_W_per_m_K2_s": {"300 K": 3.7}, "doping_at_that_power_factor_per_cm3": {"300 K": 8e+19}, "seebeck_coefficient_at_that_power_factor_microvolt_per_K": {"300 K": 100}}, "gap_of_these_bands_eV": 0.66}, "structure": {"cell": {"a": 4.326, "b": 14.418, "c": 11.304}, "sites": [["Sr", "4c", 0, 0.2458, 0.25], ["Y", "4a", 0, 0, 0], ["Cu", "4c", 0, 0.5297, 0.25], ["Te", "4c", 0, 0.9214, 0.25], ["Te", "8f", 0, 0.3587, 0.5659]], "relaxed_in": "r²SCAN+rVV10", "starting_structure": "a calculated one, made by putting other elements into a structure from the Materials Project or the Crystallography Open Database and relaxing it with the learned potential PET-OMat"}, "ground_state": {"method": "r²SCAN+rVV10", "program": "dft", "energy_above_hull_meV_per_atom": 0, "magnetic_order": "none"}, "notes_on_the_results": {"notes": ["The undoped crystal's own electrons and holes change the coefficient by 10 μV/K or more up to 10¹⁹ per cm³ at 900 K, and the second set's often at heavier doping and lower temperature too. Those values hang on the gap, and on giving electrons and holes the same relaxation time. r²SCAN usually makes a gap too narrow. HSE06 gives these bands a gap of 0.97 eV.", "The bands have a gap of 0.66 eV, against a gap of 0.87 eV without spin–orbit coupling.", "Within 0.3 eV of their top, the valence bands have maxima at Γ (one valley) and at Γ (one valley, 0.11 eV lower).", "The sums count the calculated bands' states within 1.2 eV of the band edges, with BoltzTraP2's limit on the Fermi function's argument (fd._FD_XMAX) set to 60. For the second set, our script finds the mean squared velocity at each energy in bins of 0.005 meV, on up to eight randomly shifted k-meshes.", "BoltzTraP2 interpolated the bands from 228 k-points that symmetry leaves distinct, and misses further points near the edges by about 1 meV. The crystal's lattice planes lie up to 11.3 Å apart, so each k-point near a band edge was put on a line of 12 across the zone, at right angles to those planes. As a check, the sums were repeated with lines of half as many, and with a Fourier series that is smoother from one line to the next, each time with other random shifts. That changes the given tables of Seebeck coefficients and conductivities by 4% or less, with a coefficient's size taken as at least 86 μV/K and at most 500.", "The undoped values hang on the gap, and the coefficient above all on the assumption that electrons and holes have the same relaxation time. At 300 and 600 K they hold only for a perfect crystal, since a real one's defects can outnumber so few carriers.", "The highest power factor is sought among the dopings of 10¹⁷ to 10²¹ per cm³ that give the coefficient the carriers' own sign, and leave the Fermi level within 0.5 eV of the gap. At 300 K its coefficient is under 100 μV/K in size, so the carriers' own conduction of heat would leave a poor thermoelectric."]}, "run_times": {"this_property": ["r²SCAN single point, 2 runs (12 atoms): 12 s (24 k-points) and 20 s (120 k-points) on 4 vCPUs (AMD EPYC).", "r²SCAN single point with band energies (12 atoms, 80 k-points, bands at 99 k-points): 16 s on 16 vCPUs (Intel Xeon).", "r²SCAN single point with band energies (12 atoms, 80 k-points, bands at 8 k-points): 24 s on 4 vCPUs (AMD EPYC).", "r²SCAN+SOC single point with band energies, 3 runs (12 atoms, 81 k-points): from 26 s (bands at 28 k-points) to 51 s (bands at 46 k-points) on 16 vCPUs (AMD EPYC), summing to 1.9 min.", "r²SCAN+SOC single point with band energies (12 atoms, 81 k-points, bands at 122 k-points): 2.5 min on 16 vCPUs (Intel Xeon).", "BoltzTraP2, band interpolation and Boltzmann transport, 3 runs (12 atoms, 8 bands): from 5 s (228 irreducible k-points) to 7 s (184 irreducible k-points) on 4 vCPUs (AMD EPYC), summing to 18 s.", "BoltzTraP2, band interpolation and search for valleys (12 atoms, 8 bands, 112 irreducible k-points): 2 s on 4 vCPUs (Intel Xeon).", "Together these used 81 vCPU-minutes."]}}